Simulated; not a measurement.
{"formula": "Ca4PuTe5", "space_group": "I4/mmm", "property": "electric field gradients and quadrupole couplings", "method": {"name": "r²SCAN+rVV10", "program": "dft", "known_error": "In our tests on 74 crystals, none a known magnet or with a U, 83 quadrupole couplings lay typically 10% from the measured ones, but small ones can be far off, and in four salts with nearly degenerate d orbitals Fe's Mössbauer splittings were mostly 1.6 to 3 times too large."}, "notes": ["The gradients are for atoms at rest. Vzz is the tensor's principal value of largest size. A coupling is the size of eQVzz/h, for the isotope's tabulated quadrupole moment Q (Stone, IAEA, INDC(NDS)-0833, 2021). A site's number counts its element's sites in the structure's order.", "Spin–orbit coupling is left out, which can move the gradients at and beside Pu and Te. In our tests it moved some heavy elements' by next to nothing, and Bi's in Bi₂Se₃ by over half.", "The gradients are those of the magnetic state, whose order, uneven filling of the orbitals or slight distortion can give a site a gradient or an asymmetry that the structure's symmetry forbids. Where it makes a site's atoms differ, the largest is given. An NQR line leaves out the hyperfine field of that order, which would split it.", "The remaining notes are on the crystal's structure and ground state.", "A partly filled 5f shell has several states in r²SCAN, and a calculation can end in one that is up to 0.1 eV per atom above the lowest, with another gap and another ranking of the magnetic orders. In our tests, r²SCAN's volumes for metals with moments on plutonium ran from 6% too small to 10% too large.", "The ground state's moments on plutonium are the spins alone, without the orbital moments that spin–orbit coupling brings. The real moments on plutonium, and their order, may be quite different, and in many such metals they vanish.", "DFT can miss strong correlation in the 5f bands of plutonium, so the real states at the Fermi level may be quite different.", "r²SCAN+rVV10 can give a metal moments that are too large, or that the real one lacks, and can choose the wrong order."], "caution": "Some of these results are doubtful; see the notes after them.", "values": {"sites": {"Ca1": {"Vzz_1e21_V_per_m2": 0.1, "asymmetry": 0.0, "Vzz_axis": "along c (towards a neighbouring Te)", "isotope": "43Ca", "quadrupole_coupling_size_MHz": 0.101, "highest_NQR_line_MHz": 0.022}, "Ca2": {"Vzz_1e21_V_per_m2": 0.15, "asymmetry": 0.0, "Vzz_axis": "along c (towards a neighbouring Te)", "isotope": "43Ca", "quadrupole_coupling_size_MHz": 0.149, "highest_NQR_line_MHz": 0.032}, "Pu": {"Vzz_1e21_V_per_m2": null}, "Te1": {"Vzz_1e21_V_per_m2": 3.15, "asymmetry": 0.0}, "Te2": {"Vzz_1e21_V_per_m2": -0.34, "asymmetry": 0.0}, "Te3": {"Vzz_1e21_V_per_m2": 0.45, "asymmetry": 0.0}}}, "structure": {"cell": {"a": 4.48, "c": 31.826}, "sites": [["Ca", "4e", 0, 0, 0.2005], ["Ca", "4e", 0, 0, 0.3997], ["Pu", "2a", 0, 0, 0], ["Te", "2b", 0, 0, 0.5], ["Te", "4e", 0, 0, 0.1009], ["Te", "4e", 0, 0, 0.3001]], "relaxed_in": "r²SCAN+rVV10", "starting_structure": "a calculated one from the Alexandria database"}, "ground_state": {"method": "r²SCAN+rVV10", "program": "dft", "energy_above_hull_meV_per_atom": 12, "magnetic_order": "ferromagnetic"}, "notes_on_the_results": {"notes": ["In 10²¹ V/m², Vzz comes out as +2.31 (asymmetry 0.00) at Pu. That isn't given as a value, since the f shell may be partly filled, and this calculation can't be relied on for which of its orbitals are filled.", "At Te1, Te2 and Te3, a coarser mesh of k-points may change the gradient by up to a quarter, or by 0.04 × 10²¹ V/m² where it is small.", "The remaining notes are on the crystal's structure and ground state.", "Spin–orbit coupling takes the ground state's density of states at the Fermi level from 0.17 to 0.58 per eV per atom. So large a change may come from a sharp peak, and is then unreliable."]}, "run_times": {"this_property": ["r²SCAN+rVV10 single point with electric field gradients, 2 runs (10 atoms, spin-polarised): 2.2 min (675 k-points) and 4.2 min (1,323 k-points) on 16 vCPUs (Intel Xeon)."]}}